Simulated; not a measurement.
{"formula": "Ag5Mn3Cl16", "space_group": "Cm", "property": "magnetic ground state among collinear orders", "method": {"name": "r²SCAN+U+rVV10 (U = 1.7 eV on Mn)", "program": "dft", "known_error": "On oxides and halides with a U in our tests, it told rightly whether a magnet has a net moment or is an antiferromagnet in 158 of 184, missed measured ordered moments by 0.3 μB on average, and gave an order to 10 of 11 that really have none. Its competing phases and elements may have used any of our builds. Put on one zero, their energies agreed within 0.13 meV per atom in nine of ten, but about one magnetic run in fifty ended in another state."}, "notes": ["The moments are spins alone, and a site's is that within a sphere whose radius is about 0.4 of its atom's shortest bond.", "A label such as Ag1 counts that element's sites, in the structure's order.", "The polarisation is averaged over about 0.1 eV.", "Moments that are too large can reverse the polarisation's sign, as they do in iron."], "caution": "Some of these results are doubtful; see the notes after them.", "values": {"magnetic_order": "ferrimagnetic", "kind_of_order_is_decided_in_this_method": false, "net_moment_μB_per_formula_unit": 10.03, "magnetisation_T": 0.21, "site_moments_μB": {"Ag1": -0.37, "Ag2": -0.21, "Ag3": -0.27, "Ag4": -0.32, "Mn1": 3.81, "Mn2": 4.36, "Cl3": -0.27, "Cl4": -0.07, "Cl5": -0.07, "Cl6": -0.08, "Cl8": -0.24, "Cl9": -0.13, "Cl10": -0.14, "Cl11": -0.13, "Cl12": -0.14}, "spin_polarisation_at_fermi_level_percent": 62, "list_of_orders": [{"order": "parallel spins on Mn1 and Mn2 with Ag4 opposed", "energy_meV_per_magnetic_atom": 0}, {"order": "spins opposed in none of the Mn2–Mn2 pairs at 3.61 Å, none of the Mn1–Mn2 pairs at 6.19 Å, all at 6.23 Å and none of the Mn2–Mn2 pairs at 6.52 Å", "energy_meV_per_magnetic_atom": 1.9}, {"order": "parallel spins on Mn1 and Mn2 with Ag1, Ag3 and Ag4 opposed", "energy_meV_per_magnetic_atom": 4.4}, {"order": "spins opposed in all of the Mn2–Mn2 pairs at 3.61 Å, all of the Mn1–Mn2 pairs at 6.19 Å, all at 6.23 Å and half of the Mn2–Mn2 pairs at 6.52 Å (0.3 μB on only 4/5 of the Ag)", "energy_meV_per_magnetic_atom": 18.9}]}, "structure": {"cell": {"a": 13.046, "b": 7.332, "c": 11.652, "beta": 88.5}, "sites": [["Ag", "2a", 0, 0, 0], ["Ag", "2a", 0.164, 0, 0.7289], ["Ag", "2a", 0.5012, 0, 0.2292], ["Ag", "4b", 0.4231, 0.2504, 0.4989], ["Mn", "2a", 0.6714, 0, 0.4971], ["Mn", "4b", 0.2488, 0.2465, -0.0034], ["Cl", "2a", 0.1853, 0, 0.1267], ["Cl", "2a", 0.3251, 0, 0.8702], ["Cl", "2a", 0.3523, 0, 0.3723], ["Cl", "2a", 0.5419, 0, 0.6316], ["Cl", "2a", 0.6633, 0, 0.1139], ["Cl", "2a", 0.8039, 0, 0.3672], ["Cl", "2a", 0.8122, 0, 0.8752], ["Cl", "2a", 0.9934, 0, 0.6196], ["Cl", "4b", 0.0864, 0.26, 0.3814], ["Cl", "4b", 0.0864, 0.2381, 0.8807], ["Cl", "4b", 0.2574, 0.2573, 0.6091], ["Cl", "4b", 0.4083, 0.2626, 0.114]], "relaxed_in": "r²SCAN+U+rVV10 (U = 1.7 eV on Mn)", "starting_structure": "a calculated one from the Alexandria database"}, "ground_state": {"method": "r²SCAN+U+rVV10", "program": "dft", "energy_above_hull_meV_per_atom": 25}, "notes_on_the_results": {"notes": ["By their coarse meshes of k-points, the list's energies can be several meV off.", "The crystal's relaxation moved far from the starting structure.", "This is the lowest state found from 54 collinear starts. The list's distances and energies, per Mn, are from rougher runs with fewer k-points, on the structure relaxed from parallel spins. With the two compared states relaxed and with the full k-points, the best other state whose large spins aren't parallel lies 5.3 meV per Mn higher. The list leaves out further states, from +7.5 up.", "The electrons with a U may settle in several states, and this is the lowest that a search found in this cell.", "The minority spin has a gap of 3.12 eV, with the Fermi level within 0.05 eV of its lower edge.", "The crystal comes out as a metal with its U, which suits insulators: a U favours moments, and an order of charges or orbitals that would open a gap can be missed."]}}